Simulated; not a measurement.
{"formula": "Cs3Sc2USe6", "space_group": "C2/m", "property": "band gap", "method": {"name": "HSE06, without phonons or spin–orbit coupling", "program": "dft", "known_error": "We have no test on such magnets, and in our tests on four magnetic dioxides of actinides HSE06 missed the measured gap by 0.3 eV on average."}, "notes": ["Whether the gap is direct is judged in the zone of the magnetic cell, which is twice as large as the crystal's primitive cell and folds its bands.", "Spin–orbit coupling, which is left out, splits a partly filled f shell, and may change this gap markedly.", "The remaining notes are on the crystal's structure and ground state.", "A partly filled 5f shell has several states in r²SCAN, and a calculation can end in one that is up to 0.1 eV per atom above the lowest, with another gap and another ranking of the magnetic orders.", "The ground state's moments on uranium are the spins alone, without the orbital moments that spin–orbit coupling brings. The real moments on uranium, and their order, may be quite different, or they may vanish.", "r²SCAN puts the filled 5f levels of uranium too high and the empty ones too low, so the real gap may be much wider than r²SCAN's.", "r²SCAN+rVV10 can choose the wrong magnetic order, or give one to a crystal that really has none."], "caution": "The crystal's structure or ground state is in some doubt; see the notes after the results.", "values": {"band_gap_eV": 0.97, "gap_type": "indirect, but nearly direct", "least_direct_gap_eV": 0.99, "band_gap_with_spin_orbit_eV": null}, "structure": {"cell": {"a": 7.138, "b": 12.362, "c": 8.623, "beta": 106.05}, "sites": [["Cs", "2a", 0, 0, 0], ["Cs", "4g", 0, 0.3366, 0], ["Sc", "4h", 0, 0.1669, 0.5], ["U", "2d", 0, 0.5, 0.5], ["Se", "4i", 0.2093, 0, 0.6811], ["Se", "8j", 0.2365, 0.3244, 0.6826]], "relaxed_in": "r²SCAN+rVV10", "starting_structure": "a calculated one from the Alexandria database"}, "ground_state": {"method": "r²SCAN+rVV10", "program": "dft", "energy_above_hull_meV_per_atom": 13, "band_gap_eV": 0.07, "band_gap_with_spin_orbit_eV": 0.07, "magnetic_order": "antiferromagnetic"}, "notes_on_the_results": {"notes": ["HSE06 with spin–orbit coupling isn't set up here for magnets. The change that the coupling makes in r²SCAN+rVV10 would leave a gap of 0.98 eV, but what it does to this partly filled shell there needn't hold in HSE06.", "The remaining notes are on the crystal's structure and ground state.", "The ground state's band edges weren't searched for again with spin–orbit coupling, so its gap with that may be too wide."]}, "run_times": {"this_property": ["HSE06 single point with band energies, 3 runs (24 atoms, 12 k-points, spin-polarised): from 47 min to 54 min (both of those: bands at 6 k-points) on 32 vCPUs (Intel Xeon), summing to 2.5 h.", "PBEsol+U single point, 2 runs (24 atoms, 4 k-points, spin-polarised): 47 s to 21 min each on 4 vCPUs (Intel Xeon).", "PBEsol+U search for the lowest filling of the orbitals (24 atoms, 4 k-points, spin-polarised, light settings): 24 min on 4 vCPUs (Intel Xeon).", "Together these used 84 vCPU-hours."]}}